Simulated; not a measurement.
{"formula": "LaPt2In", "space_group": "R-3m", "property": "electric field gradients and quadrupole couplings", "method": {"name": "r²SCAN", "program": "dft", "known_error": "These runs use's own PAW data, which differ from the ground state's."}, "notes": ["The gradients are for atoms at rest. Vzz is the tensor's principal value of largest size. A coupling is the size of eQVzz/h, for the isotope's tabulated quadrupole moment Q (Stone, IAEA, INDC(NDS)-0833, 2021).", "Spin–orbit coupling is left out, which can move the gradients at and beside Pt and In. In our tests it moved some heavy elements' by next to nothing, and Bi's in Bi₂Se₃ by over half.", "We haven't compared a gradient at Pt with measurement, so the known error doesn't cover it."], "caution": "Some of these results are doubtful; see the notes after them.", "values": {"sites": {"La": {"Vzz_1e21_V_per_m2": -9.32, "asymmetry": 0.0, "isotope": "139La", "quadrupole_coupling_size_MHz": 46.4, "highest_NQR_line_MHz": 9.95}, "Pt": {"Vzz_1e21_V_per_m2": 20.7, "asymmetry": 0.0, "Vzz_axis": "along c"}, "In": {"Vzz_1e21_V_per_m2": 18.6, "asymmetry": 0.0, "isotope": "115In", "quadrupole_coupling_size_MHz": 347, "highest_NQR_line_MHz": 57.9}}}, "structure": {"cell": {"a": 4.621, "c": 14.564}, "sites": [["La", "3a", 0, 0, 0], ["Pt", "6c", 0, 0, 0.2124], ["In", "3b", 0, 0, 0.5]], "relaxed_in": "r²SCAN", "starting_structure": "a calculated one from the Alexandria database"}, "ground_state": {"method": "r²SCAN", "program": "dft", "energy_above_hull_meV_per_atom": 25, "magnetic_order": "none"}, "notes_on_the_results": {"notes": ["By Löwdin's projections in the DFT code, Pt's d orbitals hold 9.10 electrons, and dxy + dx²−y² − (dxz + dyz)/2 − dz² is −0.07, with z along the axis of Vzz. These counts move charge from anions to cations, so they compare only between sites with like neighbours, and to about 0.03 electron. A positive imbalance makes Vzz more positive, but uneven p orbitals, which aren't counted, often outweigh it.", "The gradient at Pt is what is left of large parts that cancel.", "At La and In, a coarser mesh of k-points may change the gradient by up to a quarter, or by 0.04 × 10²¹ V/m² where it is small.", "The remaining notes are on the crystal's structure and ground state.", "Another structure of this formula, one built by analogy with a form of LiLaPt₂, in space group Pnma, lies 24 meV per atom below the crystal."]}, "run_times": {"this_property": ["r²SCAN single point with electric field gradients (4 atoms, 12,096 k-points): 3.3 min on 4 vCPUs (Intel Xeon).", "r²SCAN single point with electric field gradients on a coarser k-mesh as a check (4 atoms, 5,488 k-points): 24 s on 4 vCPUs (Intel Xeon).", "r²SCAN single point (4 atoms, 2,700 k-points): 60 s on 4 vCPUs (Intel Xeon).", "Together these used 19 vCPU-minutes."]}}